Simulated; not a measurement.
{"formula": "ZnInGaTeSe3", "space_group": "P1", "property": "surface energy and band edges", "of": {"face": "(1 0 0)", "terminations": ["Te, with Zn at 0.62 Å beneath it as cut", "Se, with In at 0.71 Å beneath it as cut"]}, "method": {"name": "r²SCAN+rVV10 on a slab", "program": "dft"}, "notes": ["The cut breaks 2.7 In–Te (2.77 Å) and 2.7 Zn–Se (2.47 Å) bonds per nm², for the two new faces together.", "The slab's two sides differ, so its energy and stress are their means, and any pair of numbers is in the order of the terminations.", "The slab is bare and stoichiometric. A learned potential (PET-OMat) chose its cut.", "The values leave out spin–orbit coupling.", "The remaining notes are on the crystal's structure and ground state.", "The gap in r²SCAN+rVV10 is typically 20 to 30% too narrow, by our tests.", "With spin–orbit coupling a gap in r²SCAN+rVV10 is usually too narrow, so it needn't be nearer the real one than the gap without."], "caution": "Some of these results are doubtful; see the notes after them.", "values": {"mean_surface_energy_J_per_m2": null, "ionisation_energy_eV": null, "electron_affinity_eV": null}, "structure": {"cell": {"a": 5.819, "b": 5.825, "c": 6.868, "alpha": 113.88, "beta": 113.79, "gamma": 91.3}, "sites": [["Zn", "1a", 0, 0, 0], ["In", "1a", 0.4861, 0.5177, 0.003], ["Ga", "1a", 0.2584, 0.7762, 0.5141], ["Te", "1a", 0.881, 0.3746, 0.2923], ["Se", "1a", 0.0983, 0.119, 0.7326], ["Se", "1a", 0.3785, 0.9175, 0.2747], ["Se", "1a", 0.6224, 0.6359, 0.7317]], "relaxed_in": "r²SCAN+rVV10", "starting_structure": "a calculated one from the Open Quantum Materials Database", "slab": {"atoms": 28, "thickness_A": 20.8, "surface_cell": {"a": 5.82, "b": 6.87, "gamma": 113.9}}}, "ground_state": {"method": "r²SCAN+rVV10", "program": "dft", "energy_above_hull_meV_per_atom": 19, "magnetic_order": "none"}, "notes_on_the_results": {"notes": ["As cut, the slab has an electric field inside, from a polar cut or from charge that passes between its sides, and it wasn't relaxed. Another termination of this face needn't have one. Such a field tilts a slab's levels, and makes its energy depend on its thickness. So its figures are unreliable, and none is given as a value."], "on_the_method": {"known_error": "None applies, since it gives no value."}}, "run_times": {"this_property": ["The learned potential PET-OMat, first guess at the structure, which DFT may not use (7 atoms): 8 s on 4 vCPUs (AMD EPYC).", "The learned potential PET-OMat, screening and relaxations of candidate slabs, 6 runs (at most 128 atoms): from 52 s (1 face) to 3.5 min (12 faces) on 16 vCPUs (AMD EPYC), summing to 8.4 min.", "r²SCAN+rVV10 single point, 41 runs: from 20 s (14 atoms, 40 k-points) to 42 min (56 atoms, 50 k-points, cell with vacuum) on 16 vCPUs, summing to 4.6 h.", "r²SCAN+rVV10 single point, 5 runs (7 atoms): from 16 s (54 k-points) to 32 s (60 k-points) on 4 vCPUs, summing to 2.1 min.", "r²SCAN+rVV10 relaxation in a fixed cell, 5 runs (cell with vacuum): from 10 min (42 atoms, 6 k-points, 8 steps) to 3.8 h (56 atoms, 28 k-points, 17 steps) on 16 vCPUs, summing to 5.9 h.", "r²SCAN+rVV10 single point with band energies (56 atoms, 8 k-points, bands at 22 k-points, cell with vacuum): 16 min on 16 vCPUs (Intel Xeon).", "r²SCAN+rVV10 single point with band energies, 2 runs (7 atoms, bands at 1 k-point): 27 s (45 k-points) and 32 s (4×4×4 k-mesh) on 4 vCPUs (Intel Xeon).", "HSE06 single point with band energies (7 atoms, 4×4×4 k-mesh, bands at 1 k-point): 2.2 min on 16 vCPUs (Intel Xeon).", "HSE06 single point (42 atoms, 6 k-points, cell with vacuum): 80 min on 16 vCPUs (Intel Xeon).", "HSE06 single point (42 atoms, 8 k-points, cell with vacuum): 85 min on 32 vCPUs (AMD EPYC).", "Together these used 242 vCPU-hours.", "These runs were for 12 cuts of its faces together."]}}